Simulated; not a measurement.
{"formula": "Cd4MnSeS4", "space_group": "I-4", "property": "relaxed structure and formation energy", "method": {"name": "r²SCAN+rVV10", "program": "dft"}, "notes": ["A learned potential took the relaxation's first steps, and DFT finished it. No distortion of lower symmetry was looked for, except any that an order of spins or orbitals brings, so the crystal may be unstable against one.", "The hull is built from a list of measured and predicted phases of these elements, in the same method. Most of those were relaxed by a learned potential and then loosely by DFT, which in a few left the potential's cell as it was.", "In our tests the cohesive energies of 22 transition metals missed by 0.4 eV per atom on average, and a compound carries its elements' errors in proportion.", "Our list of phases has no other structure of this formula, so none was compared.", "Its gap is called direct or indirect in the zone of the magnetic cell, which is twice as large as the crystal's primitive cell and folds its bands.", "Without a U, the gap in r²SCAN+rVV10 of a compound with moments on an open d shell can be several times too narrow.", "r²SCAN+rVV10 can choose the wrong magnetic order, or give one to a crystal that really has none."], "structure": {"cell": {"a": 9.235, "c": 5.836}, "sites": [["Cd", "8g", 0.1044, 0.2923, 0.5109], ["Mn", "2a", 0, 0, 0], ["Se", "2c", 0, 0.5, 0.25], ["S", "8g", 0.0953, 0.8093, 0.761]], "relaxed_in": "r²SCAN+rVV10", "before_relaxation": {"source": "a calculated one, made by putting other elements into a structure from the Materials Project or the Crystallography Open Database and relaxing it with the learned potential PET-OMat", "space_group": "I-4", "cell": {"a": 9.352, "c": 5.913}, "sites": [["Cd", "8g", 0.1047, 0.2921, 0.5107], ["Mn", "2a", 0, 0, 0], ["Se", "2c", 0, 0.5, 0.25], ["S", "8g", 0.0943, 0.8108, 0.7629]]}}, "values": {"formation_energy_eV_per_atom": -0.825, "energy_above_hull_meV_per_atom": 13, "cohesive_energy_eV_per_atom": 3.2, "band_gap_eV": 1.49, "gap_is_direct": true, "least_direct_gap_eV": 1.49, "density_g_per_cm3": 4.75, "volume_Å3_per_atom": 24.89, "magnetic_order": "antiferromagnetic", "kind_of_order_is_decided_in_this_method": true, "net_moment_μB_per_formula_unit": 0.0, "dimensions_of_bonding": 3, "is_polar": false, "nearest_neighbours_Å": {"Mn–S": 2.41, "Cd–S": 2.53, "Cd–Se": 2.63}, "neighbours": {"Cd": "3 S (1 at 2.53 and 2 at 2.54 Å) and 1 Se at 2.63 Å [CdS₃Se tetrahedron, angles 106 to 113°]", "Mn": "4 S at 2.41 Å [MnS₄ tetrahedron]", "Se": "4 Cd at 2.63 Å", "S": "1 Mn at 2.41 Å and 3 Cd (1 at 2.53 and 2 at 2.54 Å)"}, "lowest_mixture_of_other_formulas": [{"formula": "CdS", "space_group": "P6_3mc", "share_of_atoms": 0.6, "formation_energy_eV_per_atom": -0.786, "structure_is_from": "the Materials Project"}, {"formula": "CdSe", "space_group": "P6_3mc", "share_of_atoms": 0.2, "formation_energy_eV_per_atom": -0.726, "structure_is_from": "the Materials Project"}, {"formula": "MnS", "space_group": "F-43m", "share_of_atoms": 0.2, "formation_energy_eV_per_atom": -1.103, "structure_is_from": "the Materials Project"}], "energy_above_that_mixture_meV_per_atom": 13}, "notes_on_the_results": {"notes": ["Through its 1 Se and 3 S, Cd shares corners with 9 Cd (Cd–S/Se–Cd 106 to 110°) and 3 Mn. Through its 4 S, Mn shares corners with 12 Cd.", "The formation energy is relative to hcp Cd, antiferromagnetic δ-Mn (lower in r²SCAN+rVV10 than its usual form), trigonal Se and orthorhombic S₈.", "The MnS in the mixture lies 13 meV per atom below its usual form, which is in space group Fm-3m (COD 9008675)."], "on_the_method": {"known_error": "On compounds with a large volume per atom in our tests, it missed measured formation enthalpies by 0.06 eV per atom and volumes by 1.7% on average. Its competing phases and elements may have used any of our builds. Put on one zero, their energies agreed within 0.13 meV per atom in nine of ten, but about one magnetic run in fifty ended in another state."}}, "run_times": {"relaxation_and_ground_state": ["The learned potential PET-OMat, first guess at the structure, which DFT may not use (10 atoms): 9 s on 4 vCPUs (Intel Xeon).", "r²SCAN+rVV10 single point, 4 runs (spin-polarised): from 12 s (10 atoms, 32 k-points, light settings) to 26 s (20 atoms, 16 k-points, light settings) on 4 vCPUs (Intel Xeon), summing to 73 s.", "r²SCAN+rVV10 single point, 3 runs (spin-polarised): from 11 s (20 atoms, 16 k-points, light settings) to 27 s (20 atoms, 80 k-points) on 16 vCPUs (Intel Xeon), summing to 51 s.", "r²SCAN+rVV10 relaxation (10 atoms, 45 k-points, spin-polarised, 4 steps): 13 s on 16 vCPUs (Intel Xeon).", "r²SCAN+rVV10 single point with band energies, 2 runs (20 atoms, 80 k-points, spin-polarised): 30 s (bands at 3 k-points) and 44 s (bands at 26 k-points) on 16 vCPUs (Intel Xeon).", "Together these used 42 vCPU-minutes."]}}